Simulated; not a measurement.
{"formula": "Mn2RuIr", "space_group": "P4/mmm", "property": "Mössbauer parameters", "of": {"nucleus": "99Ru"}, "method": {"name": "r²SCAN", "program": "dft", "known_error": "In our tests its isomer shifts missed 11 measured ones by 0.06 mm/s on average, of a range of 1.9."}, "notes": ["The parameters are for atoms at rest. Velocities are for the γ ray of 89.4 keV. The coupling is eQVzz, for the excited level's tabulated quadrupole moment Q of +231 mb (Stone, IAEA, INDC(NDS)-0833, 2021).", "The hyperfine field rests on the calculated magnetic order, leaves out its orbital and dipolar parts, which can be as large, and isn't given as a value. In our tests on two oxides, with parallel spins, it was 0.9 and 2.9 times the measured one.", "The isomer shift is against Ru metal, from the density at the nucleus by a straight line that is fitted to the measured shifts of 11 sites. Four of those are complex ions, which we calculated in salts of our own choice. We haven't compared this nucleus's calculated couplings with measured ones.", "Spin–orbit coupling is left out, which can move the gradients at and beside Ir. In our tests it moved some heavy elements' by next to nothing, and Bi's in Bi₂Se₃ by over half.", "The gradients are those of the magnetic state, whose order, uneven filling of the orbitals or slight distortion can give a site a gradient or an asymmetry that the structure's symmetry forbids.", "The remaining notes are on the crystal's structure and ground state.", "r²SCAN can give a metal moments that are too large, or that the real one lacks, and can choose the wrong order.", "r²SCAN's large moments on Mn made several metals' volumes over 5% too large in our tests."], "caution": "The crystal's structure or ground state is in some doubt; see the notes after the results.", "structure": {"cell": {"a": 3.846, "c": 3.631}, "sites": [["Mn", "2e", 0, 0.5, 0.5], ["Ru", "1a", 0, 0, 0], ["Ir", "1c", 0.5, 0.5, 0]], "relaxed_in": "r²SCAN", "starting_structure": "a calculated one from the Open Quantum Materials Database"}, "values": {"sites": {"Ru": {"isomer_shift_mm_per_s": -0.06, "quadrupole_coupling_mm_per_s": 0.18, "Vzz_1e21_V_per_m2": 2.28, "asymmetry": 0, "Vzz_axis": "along c", "contact_hyperfine_field_T": null}}}, "ground_state": {"method": "r²SCAN", "program": "dft", "energy_above_hull_meV_per_atom": 12, "magnetic_order": "antiferromagnetic"}, "notes_on_the_results": {"notes": ["At Ru the calculation gives a contact hyperfine field of zero.", "By Löwdin's projections, Ru's d orbitals hold 7.43 electrons, and dxy + dx²−y² − (dxz + dyz)/2 − dz² is −0.12, with z along the axis of Vzz. These counts move charge from anions to cations, so they compare only between sites with like neighbours, and to about 0.03 electron. A positive imbalance makes Vzz more positive, but uneven p orbitals, which aren't counted, often outweigh it.", "The remaining notes are on the crystal's structure and ground state.", "The crystal's relaxation moved far from the starting structure.", "The crystal's relaxation began in space group Pmm2 with 4 atoms in the primitive cell, and ended within 0.03 Å of the higher symmetry of space group P4/mmm."]}, "run_times": {"this_property": ["r²SCAN single point with electric field gradients, 2 runs (4 atoms, spin-polarised): 63 s (7,200 k-points) and 1.9 min (18,522 k-points) on 16 vCPUs (AMD EPYC).", "r²SCAN single point (4 atoms, 3,744 k-points, spin-polarised): 35 s on 16 vCPUs (AMD EPYC).", "Together these used 57 vCPU-minutes."]}}